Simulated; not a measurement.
{"formula": "CaIn2S4", "space_group": "Cccm", "property": "elastic stiffness", "method": {"name": "r²SCAN, from the stresses under strains of about 1% with the atoms relaxed, at 0 K", "program": "dft", "known_error": "In our tests of r²SCAN on semiconductors and insulators without moments, the bulk modulus was typically 6% from the measured one (167 crystals), and the shear modulus 4%, mostly too high (57)."}, "notes": ["The constants are the independent ones, in Voigt's notation, with x along a and y in the plane of a and b.", "The first three moduli are a polycrystal's, as Hill's means of Reuss's and Voigt's bounds, and they give the sound speeds and the Debye temperature. The hydrostatic bulk modulus is a single crystal's, in the limit of zero pressure. The minimum conductivity is Cahill's estimate of what vibrations alone would carry in the same solid fully disordered, at high temperature, and isn't the crystal's.", "An elastically stable crystal can still have unstable vibrations.", "The remaining notes are on the crystal's structure and ground state.", "The gap in r²SCAN is typically 20 to 30% too narrow, by our tests."], "values": {"bulk_modulus_GPa": 40.2, "shear_modulus_GPa": 20.0, "young_modulus_GPa": 51.5, "poisson_ratio": 0.29, "elastically_stable": true, "elastic_constants_GPa": {"C11": 133, "C12": 17.4, "C13": 20.8, "C22": 58.1, "C23": 21.8, "C33": 69.1, "C44": 10.5, "C55": 16.2, "C66": 18.6}, "density_g_per_cm3": 3.86, "hydrostatic_bulk_modulus_GPa": 38.3, "bulk_modulus_bounds_GPa": [38.3, 42.2], "shear_modulus_bounds_GPa": [17.7, 22.4], "universal_anisotropy_index": 1.4, "bulk_over_shear_modulus": 2.01, "young_moduli_along_x_y_z_GPa": [124, 50.3, 59.3], "linear_compressibilities_along_x_y_z_per_TPa": [4.47, 12.4, 9.21], "longitudinal_sound_speed_km_per_s": 4.17, "transverse_sound_speed_km_per_s": 2.28, "mean_sound_speed_km_per_s": 2.54, "debye_temperature_K": 260, "minimum_lattice_thermal_conductivity_W_per_m_K": 0.58}, "measured": ["Measured on CaIn2S4 (spinel, Fd-3m): density 4.198 g/cm³ (X-ray density).", "Measured on CaIn2S4 (spinel, Fd-3m): density 4.1 g/cm³."], "structure": {"cell": {"a": 6.544, "b": 10.208, "c": 10.259}, "sites": [["Ca", "4a", 0, 0, 0.25], ["In", "8l", 0.0036, 0.2813, 0], ["S", "8k", 0.25, 0.25, 0.1818], ["S", "8l", 0.2117, 0.9292, 0]], "relaxed_in": "r²SCAN", "starting_structure": "a calculated one from the Open Quantum Materials Database"}, "ground_state": {"method": "r²SCAN", "program": "dft", "energy_above_hull_meV_per_atom": 41, "magnetic_order": "none"}, "run_times": {"this_property": ["r²SCAN relaxation in a fixed cell for the elastic constants, 7 runs (14 atoms, 48 k-points): from 5 s (1 step) to 13 s (4 steps) on 16 vCPUs (AMD EPYC), summing to 76 s."]}}